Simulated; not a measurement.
{"formula": "Mg30FeVO32", "space_group": "P4/mmm", "property": "band gap", "method": {"name": "HSE06, without phonons or spin–orbit coupling", "program": "dft", "known_error": "In our tests on 44 magnetic insulators of 3d metals, HSE06 missed the measured gap, mostly an edge of absorption, by 0.7 eV on average, and was usually too wide."}, "notes": ["Whether the gap is direct is left open, since the calculated cell is nearly 32 copies of a smaller one, whose bands it folds together.", "Excitations within a partly filled d shell can absorb light far below this gap.", "The remaining notes are on the crystal's structure and ground state.", "r²SCAN+U can choose the wrong magnetic order, or give one to a crystal that really has none."], "caution": "The crystal's structure or ground state is in some doubt; see the notes after the results.", "structure": {"cell": {"a": 8.437, "c": 8.413}, "sites": [["Mg", "1a", 0, 0, 0], ["Mg", "1c", 0.5, 0.5, 0], ["Mg", "2e", 0, 0.5, 0.5], ["Mg", "2f", 0, 0.5, 0], ["Mg", "4j", 0.25, 0.25, 0], ["Mg", "4k", 0.2493, 0.2493, 0.5], ["Mg", "8s", 0.2513, 0, 0.2501], ["Mg", "8t", 0.2497, 0.5, 0.2498], ["Fe", "1b", 0, 0, 0.5], ["V", "1d", 0.5, 0.5, 0.5], ["O", "2g", 0, 0, 0.2497], ["O", "2h", 0.5, 0.5, 0.2452], ["O", "4i", 0, 0.5, 0.2485], ["O", "4l", 0.2494, 0, 0], ["O", "4m", 0.2562, 0, 0.5], ["O", "4n", 0.2496, 0.5, 0], ["O", "4o", 0.2462, 0.5, 0.5], ["O", "8r", 0.2498, 0.2498, 0.2502]], "relaxed_in": "r²SCAN+U (U = 2.5 eV on Fe and 1 eV on V)", "starting_structure": "a calculated one from the Materials Project"}, "values": {"band_gap_eV": 3.18, "gap_type": null, "least_direct_gap_eV": null, "sizes_of_the_largest_moments_within_atomic_spheres_μB": {"Fe": 3.45, "V": 2.23}}, "ground_state": {"method": "r²SCAN+U", "program": "dft", "energy_above_hull_meV_per_atom": 15, "band_gap_eV": 2.35, "magnetic_order": "ferromagnetic", "kind_of_order_is_decided_in_this_method": false}, "notes_on_the_results": {"notes": ["The remaining notes are on the crystal's structure and ground state.", "The lowest calculated mixture of competing phases rests on the fitted energy of Fe, with which that metal's compounds are usually off by 0.1 eV for each of its atoms, and seldom by over 0.3. Alloys and other metal-rich compounds of Fe are left out in r²SCAN+U, and one of them might lower the mixture.", "The magnetic order is undecided, since the lowest states are too close to rank with confidence."]}, "run_times": {"this_property": ["HSE06 single point with band energies (64 atoms, 8 k-points, bands at 3 k-points, spin-polarised): 89 s on 32 vCPUs (Intel Xeon)."]}}